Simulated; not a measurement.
{"formula": "Na4TlY3O8", "space_group": "R-3m", "property": "spin–orbit splittings at the band edges", "method": {"name": "r²SCAN with spin–orbit coupling", "program": "dft", "known_error": "In our tests on 11 semiconductors with no atom heavier than tellurium, r²SCAN's split-off energies were typically 5% under the measured ones (in Carrier and Wei, arXiv:cond-mat/0403409), while its gaps are usually too narrow, and its spin splittings have had only one test against measurement (Sakano et al., arXiv:1205.3005)."}, "notes": ["The bands, and so the gap, were made self-consistent with spin–orbit coupling, with no atom moved.", "The crystal has an inversion, which with time reversal keeps every level twofold, so no band's spins are split.", "Coordinates of k are in the reciprocal axes of the conventional cell.", "The remaining notes are on the crystal's structure and ground state.", "The gap in r²SCAN is typically 20 to 30% too narrow, by our tests."], "structure": {"cell": {"a": 6.77, "c": 16.578}, "sites": [["Na", "3a", 0, 0, 0], ["Na", "9e", 0.5, 0, 0], ["Tl", "3b", 0, 0, 0.5], ["Y", "9d", 0.5, 0, 0.5], ["O", "6c", 0, 0, 0.2367], ["O", "18h", 0.164, 0.836, 0.093]], "relaxed_in": "r²SCAN", "starting_structure": "a calculated one from the Alexandria database"}, "values": {"r²SCAN_gap_without_the_coupling_eV": 2.14, "r²SCAN_gap_with_the_coupling_eV": 2.13, "valence_top_at": "zone-boundary point k = (0, 0.5, 1)", "conduction_bottom_at": "Γ", "valence_spin_splitting_meV": 0, "valence_spin_splitting_coefficient_α_eV_Å": 0, "conduction_spin_splitting_meV": 0, "conduction_spin_splitting_coefficient_α_eV_Å": 0}, "ground_state": {"method": "r²SCAN", "program": "dft", "energy_above_hull_meV_per_atom": 23, "magnetic_order": "none"}, "notes_on_the_results": {"notes": ["Without the coupling, neither edge is a threefold level that lies clear of the other bands, so no split-off energy is given."]}, "run_times": {"this_property": ["r²SCAN+SOC single point with band energies (16 atoms, 50 k-points, with a search for the band edges over many further k-points): 15 s on 16 vCPUs (Intel Xeon)."]}}